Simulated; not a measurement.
{"formula": "Bi2Ga4O9", "space_group": "Pbam", "property": "core-level binding energy in X-ray photoemission", "of": {"line": "O 1s"}, "method": {"name": "HSE06 without the valence electrons' spin–orbit coupling, with a core electron taken out of one atom in a supercell of 60 atoms, and the valence electrons relaxed (ΔSCF)", "program": "dft", "known_error": "In our tests without moments, this calculation in HSE06 missed 25 measured lines of B to Ti by 0.45 eV on average, mostly on the low side."}, "notes": ["The hole leaves the supercell charged. The DFT code adds 0.53 eV for its periodic images, with the electrons' permittivity of 4.2 to 4.4 that it gives in r²SCAN.", "Counted from the valence band's top, an energy tells as much of that top as of the atom's charge, and a spectrum that is counted from the Fermi level would lie higher.", "The sites of O are numbered as the structure lists them, and a value without a site is the mean over its atoms.", "The energies are the calculation's own, with no measured line to set their scale. In the supercell, the DFT code's search for a lower state of the electrons was off. Satellites, vibrations and surfaces are left out.", "The remaining notes are on the crystal's structure and ground state.", "With spin–orbit coupling a gap in r²SCAN is usually too narrow, so it needn't be nearer the real one than the gap without."], "caution": "The crystal's structure or ground state is in some doubt; see the notes after the results.", "structure": {"cell": {"a": 7.965, "b": 8.309, "c": 5.906}, "sites": [["Bi", "4g", 0.1748, 0.3297, 0], ["Ga", "4e", 0, 0, 0.2582], ["Ga", "4h", 0.1493, 0.6632, 0.5], ["O", "2d", 0, 0.5, 0.5], ["O", "4g", 0.1473, 0.0685, 0], ["O", "4h", 0.1321, 0.0927, 0.5], ["O", "8i", 0.1301, 0.7929, 0.2433]], "relaxed_in": "r²SCAN", "starting_structure": "a measured one from the Crystallography Open Database"}, "values": {"binding_energy_from_the_valence_band_top_eV": 526.88, "binding_energy_from_the_valence_band_top_by_site_eV": {"O1": 526.45, "O2": 526.79, "O3": 526.84, "O4": 527.05}, "counted_from": "the valence band's top"}, "ground_state": {"method": "r²SCAN", "program": "dft", "energy_above_hull_meV_per_atom": 0, "magnetic_order": "none"}, "notes_on_the_results": {"notes": ["The same calculation in plain r²SCAN gives a mean of 528.19 eV. Part of that difference is the core's own, and alike in all of the element's crystals.", "The remaining notes are on the crystal's structure and ground state.", "The ground state's band edges weren't searched for again with spin–orbit coupling, so its gap with that may be too wide.", "Without spin–orbit coupling, a wide gap in r²SCAN of an oxide of Bi is typically within about 10% of the measured edge of absorption."]}, "run_times": {"this_property": ["HSE06 single point (30 atoms, 18 k-points): 71 s on 16 vCPUs (AMD EPYC).", "r²SCAN DFPT permittivity and Born charges with their ground state (30 atoms, 24 k-points, 96-point k-mesh for the field's response in a reduced basis): 3.2 min on 16 vCPUs (AMD EPYC).", "pydefect, image-charge correction: 2 s on 4 vCPUs (Intel Xeon).", "HSE06 ΔSCF core-level binding energy from a ground state and a spin-polarised core-hole run, 3 runs (60 atoms, 9 k-points): 13 to 17 min each on 16 vCPUs (AMD EPYC), summing to 44 min.", "HSE06 ΔSCF core-level binding energy from a ground state and a spin-polarised core-hole run (60 atoms, 9 k-points): 12 min on 32 vCPUs (AMD EPYC).", "r²SCAN single point (30 atoms, 18 k-points): 8 s on 4 vCPUs (AMD EPYC).", "r²SCAN ΔSCF core-level binding energy from a ground state and a spin-polarised core-hole run, 4 runs (60 atoms, 9 k-points): 25 to 46 s each on 16 vCPUs (AMD EPYC), summing to 2.5 min.", "Together these used 20 vCPU-hours."]}}